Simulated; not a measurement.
{"material": "amorphous SiO₂/largely crystalline HfO₂ with an oxide layer of 50% Dy and 50% Li", "family": "dipole layers between amorphous silica and largely crystalline hafnia", "design": {"dopant": "Li", "codopant": "Dy", "share": 50}, "added_cations_1e14_per_cm2": {"Dy": 3.63, "Li": 3.63}, "method": "Learned potentials made this structure. NEP89 quenched the two films, and PET-MAD relaxed them, and then, with every mass set to 25 u, melted the middle of the stack at 5000 K, held it at 3200 K for 4.5 ps, cooled it to 1400 K in 9 ps and then to 100 K, and relaxed it. r²SCAN in our DFT code at 500 eV (PAW, Γ point, dipole correction) then relaxed it for up to 12 steps, towards 0.12 eV/Å. Atoms tagged 0 stayed where the potentials put them, and those tagged 2 moved as one body. The undoped stacks' and crystalline oxides' values were calculated beforehand in our DFT code, with the same PAW files. A threshold shift is the vacuum step of a blank, which is the same stack with a layer of HfO₂, less this stack's. The learned potential is poor for open 4f shells, so it melted Y in place of Dy, and only the DFT relaxation tells the two apart. There Dy is trivalent, with its 4f electrons held in the core, so their levels are left out of the gap.", "check_against_measurements": "This method missed its check: for six elements, differences between mean shifts were 0.32 V off, where 0.25 was allowed and predicting no change gives 0.44. That supports a large change's direction, and not its size. The other quantities are unchecked. Measured with Dy alone, in other stacks: about −0.25 V from a 1 nm cap, of which an unknown share reached the interface (Van Elshocht et al., Journal of Vacuum Science and Technology B 27, 209, 2009). No measured shift was compared for Li.", "limits": "There is no silicon channel, gate metal or fixed charge, and the layer was put at the interface by hand. The potentials have no explicit long-range electrostatics. PET-MAD's energies favour large dipoles more than r²SCAN's do, so it probably exaggerates differences between layers. The slab's free faces can set its gap. The melt's height is fixed by an assumed volume for each oxide, which the added thickness mostly repeats.", "note": "This is one small glass. Its step scatters from glass to glass by 0.6 to 1.2 V, depending on the layer, so only the mean of many is a prediction. A state's shares are as our DFT code divides it among the atoms, and another division would give other shares.", "caution": "Some of these results are doubtful; see the notes after them.", "zero_of_the_shifts": "The blank only adds HfO₂ to HfO₂, which should shift nothing, yet its vacuum step lies 0.26 ± 0.05 V from that of the stack with no layer, for an unknown cause. So the zero of these shifts is unsure by about that much, and those from the blank were mostly more negative than the measured ones.", "threshold_shift_of_all_cells_V": {"mean": -0.614, "standard_error": 0.071, "cells": 128, "mean_from_the_stack_with_no_layer": -0.349}, "r2SCAN": {"vacuum_step_hafnia_less_silica_eV": -0.793, "slab_gap_eV": 4.362, "highest_filled_state_shares": {"O": 0.93, "Si": 0.01, "Hf": 0.04, "Dy": 0.02, "Li": 0.01}, "lowest_empty_state_shares": {"O": 0.38, "Si": 0.0, "Hf": 0.62, "Dy": 0.0, "Li": 0.0}, "threshold_shift_V": -0.378, "largest_force_left_eV_per_angstrom": 0.096, "dopants": {"Dy": {"effective_coordination_number": 5.24, "oxygen_bond_angstrom": 2.251, "share_of_its_oxygens_on_Si": 0.41, "share_of_its_oxygens_on_Hf": 0.65}, "Li": {"effective_coordination_number": 3.11, "oxygen_bond_angstrom": 1.929, "share_of_its_oxygens_on_Si": 0.77, "share_of_its_oxygens_on_Hf": 0.38}}, "Si_O_Si_bridges": 43, "oxygens_on_one_Si": 10, "O_O_bonds": 0}, "structure_from_the_learned_potentials": {"cell_angstrom": [10.5, 10.5, 28.0], "elements": "O O O O O Si Si O O O O O O O Si O O Si O O O Si Si Si Si O O Si O O O Si O Si O O O O O O O Si O O O Si O Si O O Si Si O O Si O Si O O Si Si O O O Si O Si O O Si O Si Hf Hf Hf Hf Hf O O O O Hf O O Hf O Hf Hf Hf O O O O Hf O Hf O O O O O O O O O O O O O O O Hf Hf O Hf O Hf O O O Hf O Hf O O O O Hf O Hf O Hf Hf Hf O O O O O O O O O Hf O Dy O Dy Li Dy Li O O O O O Li O Dy Li", "tags": "1110111100111110000111101000101100000110110110000100000100101100011000012121212121222121221112221112222122112112122122121111221111112122122122111111111111111111", "positions_angstrom": [[7.689, 10.326, 11.136], [2.717, 7.431, 10.238], [2.078, 4.724, 9.975], [6.349, 4.383, 5.673], [6.886, 8.976, 9.159], [1.818, 4.786, 11.591], [0.482, 8.461, 15.055], [4.992, 6.249, 11.215], [3.03, 7.819, 6.026], [0.044, 4.913, 8.404], [10.452, 0.48, 9.575], [5.567, 3.952, 13.009], [7.534, 0.208, 13.65], [7.231, 4.919, 11.268], [3.635, 7.084, 11.541], [4.617, 9.996, 6.194], [5.6, 1.878, 5.68], [1.66, 4.864, 8.46], [2.139, 3.711, 7.428], [2.636, 6.042, 12.283], [7.351, 7.631, 11.409], [6.419, 3.547, 11.706], [2.497, 8.787, 9.394], [7.954, 4.515, 5.938], [6.543, 6.288, 10.791], [3.749, 8.804, 8.375], [10.024, 2.492, 7.359], [2.183, 3.877, 5.807], [5.815, 2.969, 10.255], [4.959, 3.397, 7.753], [4.193, 0.835, 17.041], [10.293, 1.749, 10.581], [3.728, 3.622, 5.377], [8.817, 10.15, 6.074], [9.662, 0.844, 5.342], [1.021, 2.878, 5.212], [1.15, 9.013, 8.372], [7.373, 2.336, 12.137], [6.562, 6.406, 9.184], [2.187, 6.271, 7.865], [1.376, 2.044, 10.843], [2.998, 2.222, 11.18], [5.723, 0.973, 8.152], [9.374, 8.624, 9.922], [2.412, 9.969, 10.455], [6.803, 7.678, 8.225], [1.872, 5.429, 5.398], [10.202, 9.527, 8.856], [5.679, 7.827, 7.056], [3.747, 1.256, 12.177], [5.149, 3.364, 6.125], [10.038, 2.383, 5.732], [9.385, 9.998, 7.575], [8.171, 4.303, 7.553], [5.798, 0.552, 6.57], [3.582, 2.03, 9.612], [9.48, 3.697, 8.301], [8.848, 3.365, 5.192], [9.641, 1.26, 11.99], [4.233, 8.568, 6.861], [7.848, 8.904, 10.46], [9.474, 2.933, 9.779], [7.244, 10.468, 6.191], [8.555, 5.945, 5.421], [9.135, 7.288, 6.14], [2.955, 3.636, 11.963], [5.084, 2.309, 8.964], [8.223, 7.359, 7.499], [0.26, 7.228, 6.318], [1.817, 6.752, 6.354], [8.934, 8.699, 5.339], [8.052, 0.904, 12.308], [1.072, 1.247, 22.372], [5.192, 4.985, 18.741], [3.666, 2.997, 21.287], [0.035, 8.333, 18.554], [8.914, 6.497, 21.264], [4.233, 2.962, 18.9], [2.55, 4.746, 20.992], [3.881, 10.269, 14.711], [7.795, 4.748, 20.979], [2.931, 2.978, 17.07], [5.037, 3.001, 22.761], [7.479, 9.991, 22.797], [6.331, 1.245, 22.383], [9.157, 10.068, 19.164], [3.667, 6.499, 21.284], [8.17, 2.971, 17.165], [8.912, 9.997, 21.263], [2.223, 2.994, 22.808], [8.752, 8.26, 17.298], [1.635, 4.509, 16.649], [4.103, 4.937, 17.141], [6.332, 4.747, 22.381], [10.281, 2.996, 22.739], [1.076, 4.744, 22.374], [3.519, 8.196, 16.97], [6.276, 9.684, 18.676], [6.89, 1.541, 17.906], [5.076, 1.253, 20.802], [5.077, 8.247, 20.8], [7.48, 6.497, 22.795], [2.222, 6.497, 22.801], [3.841, 9.978, 19.235], [7.796, 8.246, 20.976], [10.323, 1.25, 20.782], [9.228, 2.982, 19.051], [1.344, 3.002, 18.704], [10.324, 8.251, 20.784], [6.81, 4.462, 17.655], [1.254, 7.032, 14.917], [6.333, 8.244, 22.379], [7.949, 6.349, 17.38], [7.48, 2.998, 22.797], [1.075, 8.248, 22.372], [3.868, 6.502, 19.238], [3.665, 10.0, 21.284], [5.036, 10.0, 22.756], [9.323, 4.751, 16.998], [2.221, 9.997, 22.805], [2.717, 10.059, 16.287], [9.211, 6.403, 19.105], [5.157, 0.997, 18.752], [6.251, 6.816, 18.39], [10.282, 6.498, 22.738], [5.036, 6.498, 22.76], [7.144, 2.845, 15.464], [4.759, 8.246, 18.653], [1.124, 6.623, 18.156], [2.675, 6.266, 16.25], [1.651, 1.327, 16.662], [0.23, 4.793, 18.483], [8.913, 2.998, 21.264], [0.238, 1.264, 18.655], [2.548, 1.249, 20.989], [10.324, 4.745, 20.786], [0.718, 8.943, 16.608], [2.551, 8.25, 20.991], [5.074, 4.752, 20.801], [1.322, 9.757, 14.445], [10.28, 10.003, 22.738], [7.795, 1.246, 20.986], [7.13, 6.507, 15.52], [7.877, 10.149, 17.57], [4.215, 2.897, 15.521], [5.614, 1.17, 15.083], [4.06, 8.31, 12.439], [2.82, 9.961, 12.751], [0.158, 0.82, 15.584], [7.428, 8.49, 14.437], [0.392, 5.769, 13.715], [6.753, 9.838, 15.933], [9.37, 1.176, 16.998], [0.41, 4.714, 12.242], [3.863, 5.839, 14.788], [9.514, 8.379, 14.438], [3.879, 4.777, 13.147], [1.161, 10.012, 18.798], [5.661, 4.615, 15.236], [1.956, 0.885, 9.272]]}, "structure_after_r2SCAN": {"cell_angstrom": [10.5, 10.5, 28.0], "elements": "O O O O O Si Si O O O O O O O Si O O Si O O O Si Si Si Si O O Si O O O Si O Si O O O O O O O Si O O O Si O Si O O Si Si O O Si O Si O O Si Si O O O Si O Si O O Si O Si Hf Hf Hf Hf Hf O O O O Hf O O Hf O Hf Hf Hf O O O O Hf O Hf O O O O O O O O O O O O O O O Hf Hf O Hf O Hf O O O Hf O Hf O O O O Hf O Hf O Hf Hf Hf O O O O O O O O O Hf O Dy O Dy Li Dy Li O O O O O Li O Dy Li", "tags": "1110111100111110000111101000101100000110110110000100000100101100011000012121212121222121221112221112222122112112122122121111221111112122122122111111111111111111", "positions_angstrom": [[7.75, 10.272, 11.133], [2.736, 7.406, 10.196], [2.093, 4.722, 9.967], [6.349, 4.383, 5.673], [6.877, 8.958, 9.178], [1.858, 4.789, 11.591], [0.74, 8.162, 14.881], [5.022, 6.091, 11.117], [3.03, 7.819, 6.026], [0.044, 4.913, 8.404], [10.454, 0.471, 9.576], [5.67, 3.903, 12.897], [7.714, 0.059, 13.642], [7.336, 4.851, 11.184], [3.718, 7.021, 11.441], [4.617, 9.996, 6.194], [5.6, 1.878, 5.68], [1.66, 4.864, 8.46], [2.139, 3.711, 7.428], [2.699, 6.049, 12.24], [7.371, 7.564, 11.395], [6.529, 3.468, 11.629], [2.496, 8.778, 9.388], [7.954, 4.515, 5.938], [6.587, 6.201, 10.745], [3.749, 8.804, 8.375], [10.024, 2.492, 7.359], [2.183, 3.877, 5.807], [5.909, 2.92, 10.196], [4.959, 3.397, 7.753], [4.403, 0.571, 16.961], [10.32, 1.749, 10.573], [3.728, 3.622, 5.377], [8.817, 10.15, 6.074], [9.662, 0.844, 5.342], [1.021, 2.878, 5.212], [1.15, 9.013, 8.372], [7.433, 2.235, 12.099], [6.592, 6.38, 9.148], [2.187, 6.271, 7.865], [1.403, 2.053, 10.79], [3.016, 2.223, 11.169], [5.723, 0.973, 8.152], [9.383, 8.583, 9.898], [2.435, 9.958, 10.445], [6.803, 7.678, 8.225], [1.872, 5.429, 5.398], [10.202, 9.527, 8.856], [5.679, 7.827, 7.056], [3.787, 1.254, 12.135], [5.149, 3.364, 6.125], [10.038, 2.383, 5.732], [9.385, 9.998, 7.575], [8.171, 4.303, 7.553], [5.798, 0.552, 6.57], [3.604, 2.049, 9.602], [9.48, 3.697, 8.301], [8.848, 3.365, 5.192], [9.717, 1.229, 11.991], [4.233, 8.568, 6.861], [7.868, 8.854, 10.454], [9.476, 2.923, 9.775], [7.244, 10.468, 6.191], [8.555, 5.945, 5.421], [9.135, 7.288, 6.14], [2.984, 3.631, 11.954], [5.096, 2.301, 8.95], [8.223, 7.359, 7.499], [0.26, 7.228, 6.318], [1.817, 6.752, 6.354], [8.934, 8.699, 5.339], [8.148, 0.829, 12.313], [1.493, 0.906, 22.152], [5.565, 4.656, 18.53], [4.088, 2.657, 21.067], [0.408, 8.01, 18.355], [9.336, 6.156, 21.044], [4.634, 2.647, 18.73], [2.971, 4.405, 20.772], [4.131, 10.062, 14.64], [8.216, 4.407, 20.759], [3.286, 2.66, 16.93], [5.459, 2.661, 22.541], [7.901, 9.651, 22.577], [6.753, 0.905, 22.163], [9.556, 9.754, 18.924], [4.089, 6.158, 21.064], [8.516, 2.646, 16.854], [9.334, 9.656, 21.043], [2.645, 2.654, 22.588], [9.125, 7.898, 17.124], [1.961, 4.192, 16.521], [4.419, 4.613, 16.969], [6.753, 4.406, 22.161], [10.703, 2.656, 22.519], [1.497, 4.404, 22.154], [3.831, 7.904, 16.82], [6.693, 9.395, 18.517], [7.119, 1.166, 17.386], [5.498, 0.913, 20.582], [5.498, 7.907, 20.58], [7.902, 6.156, 22.575], [2.644, 6.157, 22.581], [4.258, 9.636, 19.029], [8.217, 7.906, 20.756], [10.745, 0.91, 20.562], [9.59, 2.634, 18.791], [1.72, 2.66, 18.555], [10.746, 7.91, 20.564], [7.181, 4.111, 17.458], [1.484, 6.718, 14.839], [6.755, 7.904, 22.159], [8.326, 5.997, 17.148], [7.901, 2.658, 22.577], [1.497, 7.907, 22.152], [4.268, 6.19, 19.023], [4.086, 9.66, 21.064], [5.457, 9.66, 22.536], [9.685, 4.408, 16.736], [2.642, 9.657, 22.585], [2.972, 9.77, 16.213], [9.585, 6.028, 18.883], [5.544, 0.664, 18.557], [6.626, 6.482, 18.134], [10.704, 6.158, 22.518], [5.457, 6.158, 22.54], [7.493, 2.636, 15.179], [5.17, 7.917, 18.438], [1.489, 6.307, 17.975], [2.964, 5.995, 16.142], [1.905, 1.049, 16.477], [0.586, 4.435, 18.259], [9.334, 2.657, 21.044], [0.6, 0.934, 18.396], [2.97, 0.909, 20.769], [10.746, 4.405, 20.566], [0.993, 8.667, 16.422], [2.972, 7.91, 20.771], [5.496, 4.411, 20.581], [1.522, 9.479, 14.257], [10.701, 9.662, 22.518], [8.217, 0.906, 20.766], [7.486, 6.186, 15.3], [8.251, 9.776, 17.329], [4.573, 2.579, 15.394], [5.979, 0.847, 15.142], [4.292, 8.254, 12.24], [3.057, 9.879, 12.702], [0.468, 0.53, 15.321], [7.666, 8.11, 14.194], [0.292, 5.606, 13.764], [7.025, 9.318, 15.792], [9.671, 0.828, 16.733], [0.448, 4.673, 12.229], [4.163, 5.662, 14.672], [9.77, 8.028, 14.253], [4.043, 4.78, 13.028], [1.582, 9.698, 18.539], [5.92, 4.345, 15.068], [1.969, 0.881, 9.274]]}, "notes_on_the_results": {"known_limit": "Where our DFT code holds a lanthanide's 4f shell in the core, it uses pslibrary's PAW files with an added f projector. That projector was set by agreement with VASP, so a repeat in VASP isn't wholly independent. "}, "run_times": ["melt and quench of 2 cells with the learned potential PET-MAD, 64 runs (160 atoms): 2,082 to 7,195 s each on 4 vCPUs (AMD EPYC, Intel Xeon).", "r²SCAN relaxation in our DFT code, 128 runs (160 atoms): 103 to 866 s each on 16 vCPUs (AMD EPYC, Intel Xeon).", "HSE06 single point in our DFT code, 4 runs (160 atoms): 633 to 886 s each on 16 vCPUs (AMD EPYC, Intel Xeon)."]}